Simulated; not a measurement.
{"formula": "Sr2EuSbO6", "space_group": "P2_1/c", "property": "refractive index and optical absorption", "method": {"name": "r²SCAN by independent particles, moved to HSE06's gap, without excitons, local fields, phonons or spin–orbit coupling", "program": "dft", "known_error": "We have no test on magnets, and in our tests on 54 other crystals with direct gaps over 1.2 eV, it missed the refractive index measured below the gap by 3% on average."}, "notes": ["Spin–orbit coupling, which is left out, splits a partly filled f shell, and may change the gap and this spectrum markedly.", "The onsets share the error of HSE06's gap. We have no test on trivalent europium, whose empty 4f level may set the gap, and in our tests on three chalcogenides of divalent europium, whose gaps start from 4f levels, HSE06 was 1 to 1.5 eV narrower than the measured gap.", "Coordinates of k are in the reciprocal axes of the conventional cell.", "The remaining notes are on the crystal's structure and ground state.", "r²SCAN puts Eu's filled 4f levels too high, which narrows the gap of a compound of divalent Eu or closes it, and its volume can be 5% too small. It also binds trivalent Eu too weakly, by about 0.6 eV for each Eu atom beyond its usual error, in our test against measurement.", "Beside the open 4f shell of trivalent Ce, Eu or Yb, the gap in r²SCAN usually opens at the 4f levels, and was 4 to 8 times too narrow in our tests on five oxides.", "r²SCAN can choose the wrong magnetic order, or give one to a crystal that really has none."], "caution": "Some of these results are doubtful; see the notes after them.", "values": {"refractive_index_at_long_wavelengths": 1.83, "electronic_permittivity": 3.35, "refractive_index_at_589_nm": 1.86, "refractive_index_at_589_nm_by_polarisation": {"nearly perpendicular to the ab plane": 1.85, "at 4° from a": 1.86, "along b": 1.87}, "birefringence_at_long_wavelengths": 0.013, "birefringence_at_589_nm": 0.016, "abbe_number": 38, "onset_of_direct_absorption_at_1_per_μm_eV": 3.73, "onset_above_band_gap_eV": 0.09, "onset_of_direct_absorption_at_10_per_μm_eV": 3.8, "direct_absorption_at_589_nm_per_μm": 0, "efficiency_of_an_ideal_solar_cell_0.5_μm_thick_by_direct_absorption_percent": 0.5}, "structure": {"cell": {"a": 5.86, "b": 5.924, "c": 10.199, "beta": 125.44}, "sites": [["Sr", "4e", 0.2409, 0.0376, 0.7504], ["Eu", "2a", 0, 0, 0], ["Sb", "2d", 0.5, 0, 0.5], ["O", "4e", 0.1884, 0.1961, 0.4587], ["O", "4e", 0.2603, 0.7282, 0.4516], ["O", "4e", 0.3523, 0.0278, 0.2684]], "relaxed_in": "r²SCAN", "starting_structure": "a calculated one from the Open Quantum Materials Database"}, "ground_state": {"method": "r²SCAN", "program": "dft", "energy_above_hull_meV_per_atom": 0, "magnetic_order": "ferromagnetic"}, "notes_on_the_results": {"notes": ["Every transition is moved up by 3.01 eV, which makes the least direct gap 3.68 eV, as in HSE06. The band gap in HSE06 is 3.64 eV, and without phonons nothing is absorbed between the two.", "The transition across r²SCAN's least direct gap, at the zone-boundary point k = (0.5, 0, −1), is forbidden or nearly so: its Kane energy 2|p|²/m is under 0.01 eV. No transition at that point up to 3.0 eV higher has a mean Kane energy of 1 eV.", "The polarisations' onsets lie close together: their spread, from where one reaches 1 per μm to where all do, is 0.02 eV.", "Up to 11 eV, the mean ε₂, smoothed, has peaks of 1.1 at 3.9 eV, 0.60 at 4.6 eV and 0.67 at 6.0 eV.", "The shift exceeds the gap that it corrects, so the strength of the absorption near the edge is uncertain. Where that absorption is strong, the index is uncertain too, even at long wavelengths. In a magnet one shift for all transitions is crude, and those within an ion's own shell, which colour many such crystals, are missing. If p, d or f levels of Sb form a band edge, spin–orbit coupling mixes them, which can brighten a weak or forbidden transition, though not one that parity forbids. r²SCAN misplaces the f levels of Eu, so the transitions from or to them are unreliable.", "The remaining notes are on the crystal's structure and ground state.", "Learned potentials relaxed some other structures of this formula and put them higher, and DFT didn't calculate them, so one may still be lower.", "Its Eu has a moment of about 6 μB, which marks it as trivalent, or nearly so. The real trivalent ion has no moment in its ground state, since its orbital moment, which is left out here, cancels its spin. r²SCAN also puts its one empty majority-spin 4f level at or just above the Fermi level, which closes any real gap or makes it far too narrow."]}, "run_times": {"this_property": ["HSE06 single point with band energies (20 atoms, 24 k-points, bands at 7 k-points, spin-polarised): 2.3 min on 16 vCPUs (AMD EPYC).", "r²SCAN single point with independent-particle optics, 2 runs (20 atoms, 160 k-points, spin-polarised): 2.0 min (1 k-point for the optics, 71 empty bands) and 16 min (106 empty bands) on 16 vCPUs (AMD EPYC).", "Together these used 5.4 vCPU-hours."]}}